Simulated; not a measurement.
{"formula": "MnRhAs2", "space_group": "Pmc2_1", "property": "band gap", "method": {"name": "HSE06, without phonons or spin–orbit coupling", "program": "dft", "known_error": "In our tests HSE06 closed several narrow gaps, of up to 0.3 eV, and an optical one of 0.75 eV. A zero can also be false where the real crystal has a lower symmetry."}, "notes": ["The run keeps the crystal's symmetry, so it could miss a gap that needs orbitals or charges to order.", "The remaining notes are on the crystal's structure and ground state.", "r²SCAN can give a metal moments that are too large, or that the real one lacks, and can choose the wrong order."], "structure": {"cell": {"a": 3.623, "b": 6.198, "c": 5.664}, "sites": [["Mn", "2a", 0, 0.0422, 0], ["Rh", "2b", 0.5, 0.4526, 0.0107], ["As", "2a", 0, 0.3363, 0.2992], ["As", "2b", 0.5, 0.1674, 0.7104]], "relaxed_in": "r²SCAN", "starting_structure": "a calculated one from the Open Quantum Materials Database"}, "values": {"band_gap_eV": 0.0}, "ground_state": {"method": "r²SCAN", "program": "dft", "energy_above_hull_meV_per_atom": 74, "band_gap_eV": 0.0, "magnetic_order": "antiferromagnetic"}, "run_times": {"this_property": ["HSE06 single point with band energies (16 atoms, 64 k-points, bands at 8 k-points, spin-polarised): 2.2 min on 16 vCPUs (AMD EPYC).", "HSE06 single point (16 atoms, 64 k-points, spin-polarised): 72 s on 16 vCPUs (AMD EPYC).", "Together these used 54 vCPU-minutes."]}}